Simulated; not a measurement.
{"formula": "Sr2HfZrO6", "space_group": "Fm-3m", "property": "band gap", "method": {"name": "HSE06, without phonons or spin–orbit coupling, but for the values that name the coupling", "program": "dft"}, "notes": ["The change that spin–orbit coupling makes to the gap is from HSE06 made self-consistent with it."], "values": {"band_gap_eV": 5.09, "gap_type": "direct", "valence_top_at": "Γ", "conduction_bottom_at": "Γ", "least_direct_gap_eV": 5.09, "band_gap_with_spin_orbit_eV": 5.04, "least_direct_gap_with_spin_orbit_eV": 5.04}, "structure": {"cell": {"a": 8.265}, "sites": [["Sr", "8c", 0.25, 0.25, 0.25], ["Hf", "4a", 0, 0, 0], ["Zr", "4b", 0.5, 0.5, 0.5], ["O", "24e", 0.2491, 0, 0]], "relaxed_in": "r²SCAN", "starting_structure": "a calculated one from the Materials Project"}, "ground_state": {"method": "r²SCAN", "program": "dft", "energy_above_hull_meV_per_atom": 45, "band_gap_eV": 4.11, "band_gap_with_spin_orbit_eV": 4.06, "magnetic_order": "none"}, "notes_on_the_results": {"notes": ["The remaining notes are on the crystal's structure and ground state.", "Another structure of this formula, one from our own calculations in space group P2_1/c, lies 45 meV per atom below the crystal."], "on_the_method": {"known_error": "In our tests on crystals other than halides to which it gave 4 to 6 eV, HSE06 missed 14 measured band gaps by 0.4 eV on average, nearly always too narrow, and 28 edges of absorption by as much, either way."}}, "run_times": {"this_property": ["HSE06 single point, 2 runs (10 atoms): 8 s (3×3×3 k-mesh) and 9 s (4×4×4 k-mesh) on 16 vCPUs (AMD EPYC).", "HSE06+SOC single point (10 atoms, 3×3×3 k-mesh): 34 s on 16 vCPUs (AMD EPYC).", "Together these used 14 vCPU-minutes."]}}